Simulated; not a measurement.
{"property": "binding of a point defect to a dislocation", "host": "GaP", "host_structure": "zinc-blende", "dislocation": "30° Shockley partial", "burgers_vector": "1/6⟨112⟩, 2.23 Å long", "line": "⟨110⟩", "glide_plane": "{111}", "core": "P core", "form": "glide set, with its core atoms paired along the line", "defect": "S in place of P", "series": ["Substitutes for P, and its vacancy, at the 30° Shockley partial (P core) in GaP, by defect", "S in place of P at the dislocations of GaP, by dislocation"], "definition": "The defect's energy in the perfect crystal less that at its best place found at the core, each over the same cell without it, so that a positive value means attraction. The defect is defined by the atoms added and removed, and may take any shape. The main value has the Fermi level at the middle of each method's own gap, and on each side the charge that HSE06 makes stable there, among those found. The cores' own bands keep their filling.", "cell": "A periodic cell of 576 atoms, 15.4 Å long along the line, has two straight dislocations of opposite sign, joined by a ribbon of intrinsic stacking fault. Each lies 19 Å from the nearest other, and the cell was strained to cancel its mean stress, except along the line. The two cores are chemically unlike, and can carry opposite charges, which shifts each one's electrostatic potential. One dislocation takes the defect.", "method": "Plane-wave PAW DFT in our DFT code, at 0 K, with no vibrations or spin–orbit coupling. Every run has a cutoff of 330 eV (the middle of its fade, and below the program's default for many elements) and Gaussian smearing of 0.01 eV. r²SCAN relaxed the structures, at its own lattice. The values in HSE06 and a dielectric-dependent r²SCAN hybrid (10.7% exact exchange, which is 1/ε∞ in r²SCAN) are single points on those. Each supercell's energy follows our DFT code's search for lower electronic states, magnetic ones included. The reference is a perfect supercell of 576 atoms with the same length along the line. Forces are under 0.02 eV/Å, at the k-point (¼, ¼, ¼). Charged cells have Kumagai and Oba's correction, with r²SCAN's static permittivity (a mean of 11.4), and the two cells are aligned by the potential at the atoms farthest from the cores. A charge counts only where our own test finds its carriers bound to the defect, and not spread through the cell or along a core. A carrier that only a hybrid's own relaxation would trap is missed.", "search": "At the core the learned potential PET-MAD made 62 relaxations, from unlike sites and from random leaps. At each charge of the main search another learned potential relaxed 41 starts. DFT relaxed 29 structures: the lowest of those and some sites picked for their strain or bonding, and at other charges its own lowest and some with a bond opened, and some for their likeness to the crystal's best. The perfect crystal was searched likewise, with 4 in DFT.", "known_errors": "This kind of calculation missed its small check against measurements. In Si, r²SCAN binds neutral O 44% and neutral B 90% more strongly than measured, and neutral Au 53% more weakly, though measurements average over sites. A weaker check of sites, mostly against images of nitride alloys, passed with 9 of 10: in eight cases in GaN, AlN and diamond (four from one experiment) r²SCAN puts the solute on the observed side of the core, as its size alone would, and in GaN it picks the dislocation that gathers more Al, but not the one that gathers more Mg. Binding energies in other hosts, and the charge levels, are unchecked. In 15 repeats, a cell with 1.8 times the atoms changed r²SCAN's binding by 0.025 eV (3%) on average, and by up to 0.08 eV (20%) for a charged dopant in GaAs. In 5, a longer line changed it by 0.016 eV (1%) on average. In 29 random cases, two searches from different seeds, one twice as wide and neither with exchanges of atoms, gave main values within 0.05 eV in 25. For a vacancy and an interstitial in SiC they differed by 0.6 and 0.7 eV (19 and 66%). In 6 cases the energy at some charge differed by over 0.1 eV, so the other charges and the levels are less sure. On 67 bindings in 14 semiconductors, r²SCAN in VASP differed by 0.024 eV (2%) on average, and at most by 0.18 eV (43%), for Cu in InP. That leaves out five in which VASP ended in another spin state, and those in which it gave no value. In 58 tests of r²SCAN, PBEsol and RPBE on small cells, these settings gave forces within 0.5% of those at 600 eV with the default cores.", "doubts": ["A charged defect's binding here includes the electrostatic potential of a charged line, which depends on the distance to the other core, and in a real crystal on its screening."], "charge": {"at_the_core": -1, "in_the_perfect_crystal": 1}, "binding_energy_eV": {"r²SCAN": 1.18, "HSE06": 0.92, "dielectric-dependent r²SCAN hybrid": 1.14}, "agreement": "All find attraction. They span 0.26 eV, or 24% of their mean size.", "by_charge": {"+1": {"r²SCAN at the core": "4 Ga at 2.38–2.45 Å, 0.0 μB", "r²SCAN in the perfect crystal": "4 Ga at 2.45 Å, 0.0 μB", "binding_eV": {"r²SCAN": -0.02, "HSE06": -0.02}}, "0": {"r²SCAN at the core": "3 Ga at 2.31–2.33 Å, 1.0 μB", "r²SCAN in the perfect crystal": "leaves electrons in a band"}, "−1": {"r²SCAN at the core": "3 Ga at 2.31–2.32 Å, 0.0 μB", "r²SCAN in the perfect crystal": "leaves electrons in a band"}, "−2": {"r²SCAN at the core": "3 Ga at 2.31–2.33 Å, 1.0 μB, but not stable while the clean core is neutral, so the core itself may hold these carriers", "r²SCAN in the perfect crystal": "not calculated"}, "−3": {"r²SCAN at the core": "3 Ga at 2.31–2.36 Å, 0.0 μB, but not stable while the clean core is neutral, so the core itself may hold these carriers", "r²SCAN in the perfect crystal": "not calculated"}}, "charge_levels": {"about": "Transitions between the charges that count, in eV above the perfect crystal's valence edge, so with no shallow, hydrogen-like ones. HSE06 has only the charges that r²SCAN makes stable in or near its gap, at the core or in the crystal. The core's are given only within the window in which the clean core stays neutral, as judged by the clean array's bands and by opening a bond to trap two carriers.", "r²SCAN": {"crystal's_gap": 1.85, "in_the_perfect_crystal": "none found", "window": [0.29, 1.0], "at_the_core": {"+1/−1": 0.33}, "binding_eV_with_the_Fermi_level_at_the_window's_ends": [-0.02, 1.33]}, "HSE06": {"crystal's_gap": 2.23, "in_the_perfect_crystal": "none found", "window": [0.36, 1.34], "at_the_core": {"+1/−1": 0.65}, "binding_eV_with_the_Fermi_level_at_the_window's_ends": [-0.02, 1.37]}}, "by_place": {"about": "r²SCAN's binding at each unlike place that it relaxed, with the charge +1 there and in the perfect crystal. It leaves out 1 where the defect didn't hold that charge or the other dislocation changed, which may be lower.", "columns": ["x from the core's middle (Å)", "y", "the clean site's volume (% over the crystal's)", "nearest atoms", "binding (eV)"], "rows": [[9.4, 8.8, 0.0, "4 Ga at 2.45–2.46 Å", -0.01, "between the dislocations"], [1.0, -3.9, -5.2, "4 Ga at 2.38–2.45 Å", -0.02], [-3.5, -0.6, -4.1, "4 Ga at 2.37–2.49 Å", -0.03], [3.1, -0.6, -4.4, "4 Ga at 2.38–2.47 Å", -0.07], [-1.9, 2.5, 4.1, "4 Ga at 2.45–2.61 Å", -0.12], [-1.9, 2.5, 6.4, "4 Ga at 2.47–2.57 Å", -0.16], [0.8, -3.7, 2.1, "4 Ga at 2.42–2.51 Å", -0.25], [2.9, -0.6, 2.5, "4 Ga at 2.45–2.54 Å", -0.25], [-0.3, -0.8, 0.5, "1 P + 2 Ga at 2.20–2.51 Å", -0.67]]}, "structures_in_r²SCAN": {"about": "Of the main states. Atoms are given in Å from the guest, with z along the line, and at the core y normal to {111}. The crystal's nearest neighbours are 2.36 Å apart. A Löwdin charge depends on its basis, and suits only a comparison of the two places.", "clean_core": {"period_ang": 7.71, "in_7.71_ang_of_line": {"rings_of_3_4_5_or_7_atoms": {"5": 3}, "atoms_without_their_four_usual_neighbours": {"P bonded to 3 Ga and 1 P": 2}}, "shortest_and_longest_bonds_ang": {"Ga–P": [2.31, 2.46], "P–P": [2.26, 2.26]}, "least_and_greatest_bond_angle_deg": [90, 126]}, "at_the_core": {"ang_from_the_core's_middle": 0.8, "side": "the extra half-plane's (compressed)", "clean_site's_Voronoi_volume_percent_over_the_crystal's": 1.3, "clean_site's_neighbours": {"Ga": 3, "P": 1}, "electron's_potential_energy_at_the_clean_site_over_the_far_atoms'_eV": -0.72, "nearest_atoms": "3 Ga at 2.31–2.32 Å", "ang_off_its_site": 0.62, "host_atoms_that_moved_over_0.3_bonds": 1, "Lowdin_charge_e": -0.21, "moment_added_to_the_cell_muB": 0.0, "charge_correction_eV": 0.07, "atoms": ["S 0.00 0.00 0.00", "Ga 0.02 -2.30 0.16", "Ga 2.09 0.95 -0.20", "Ga -2.02 0.98 0.58", "P -3.10 0.17 -1.40", "P 3.11 0.16 1.80", "P 1.09 -2.99 -1.82", "P -2.19 -3.02 0.36", "P 1.80 3.27 -0.60", "P 1.09 -2.97 2.13", "P 3.16 0.16 -2.14", "P -1.67 3.30 0.94", "Ga -1.89 0.94 -3.30", "P -3.05 0.15 2.51", "Ga -3.25 -2.19 -1.55"]}, "in_the_perfect_crystal": {"nearest_atoms": "4 Ga at 2.45 Å", "ang_off_its_site": 0.0, "host_atoms_that_moved_over_0.3_bonds": 0, "Lowdin_charge_e": -0.1, "moment_added_to_the_cell_muB": 0.0, "charge_correction_eV": 0.07, "atoms": ["S 0.00 0.00 0.00", "Ga 2.31 0.82 0.00", "Ga -1.16 0.82 2.00", "Ga -1.16 0.82 -2.00", "Ga 0.00 -2.45 0.00", "P -1.11 3.16 -1.92", "P -3.35 -0.01 -1.92", "P -1.11 3.16 1.92", "P -3.35 -0.01 1.92", "P 3.33 -0.01 1.94", "P 2.22 3.16 0.00", "P 1.12 -3.14 1.94", "P 3.33 -0.01 -1.94", "P -2.24 -3.14 0.00", "P 1.12 -3.14 -1.94", "P 0.01 -0.01 -3.86", "P 0.01 -0.01 3.86"]}}, "run_times": ["r²SCAN relaxation of the host alone in the dipole's cell, with a search for lower electronic states, in our DFT code (576 atoms): 46 s on one H200.", "a search of a defect's sites and shapes, with the learned potential PET-MAD, 2 runs (576 atoms): 191 to 235 s each on 16 vCPUs (AMD EPYC).", "r²SCAN relaxation of the defect in the dipole's cell, with a search for lower electronic states, in our DFT code, 29 runs (576 atoms): 42 to 106 s each on one H100.", "relaxations with a learned potential, and not DFT, 8 runs (576 atoms): 4 to 15 s each on one shared H100.", "r²SCAN relaxation of the host after the guest has left, in the dipole's cell, with a search for lower electronic states, in our DFT code, 4 runs (576 atoms): 53 to 66 s each on one H100.", "HSE06 single point of the defect in the dipole's cell, with a search for lower electronic states, in our DFT code, 3 runs (576 atoms): 92 s each on one H100.", "HSE06 single point of the host alone in the dipole's cell, with a search for lower electronic states, in our DFT code (576 atoms): 86 s on one H100.", "r²SCAN relaxation of carriers that the clean core traps, in the dipole's cell, with a search for lower electronic states, in our DFT code, 2 runs (576 atoms): 45 to 58 s each on one H200.", "HSE06 single point of carriers that the clean core traps, in the dipole's cell, with a search for lower electronic states, in our DFT code (576 atoms): 82 s on one H200.", "dielectric-dependent r²SCAN hybrid single point of the defect in the dipole's cell, with a search for lower electronic states, in our DFT code (576 atoms): 122 s on one H100.", "dielectric-dependent r²SCAN hybrid single point of the host alone in the dipole's cell, with a search for lower electronic states, in our DFT code (576 atoms): 116 s on one H200.", "r²SCAN relaxation of the host alone in the perfect supercell, with a search for lower electronic states, in our DFT code (576 atoms): 35 s on one H200.", "r²SCAN relaxation of the defect in the perfect supercell, with a search for lower electronic states, in our DFT code, 4 runs (576 atoms): 41 to 112 s each on one H100.", "HSE06 single point of the defect in the perfect supercell, with a search for lower electronic states, in our DFT code (576 atoms): 90 s on one H100.", "HSE06 single point of the host alone in the perfect supercell, with a search for lower electronic states, in our DFT code (576 atoms): 79 s on one H200.", "dielectric-dependent r²SCAN hybrid single point of the defect in the perfect supercell, with a search for lower electronic states, in our DFT code (576 atoms): 124 s on one H100.", "dielectric-dependent r²SCAN hybrid single point of the host alone in the perfect supercell, with a search for lower electronic states, in our DFT code (576 atoms): 112 s on one H200."]}